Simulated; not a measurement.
{"formula": "BaGa2O4", "space_group": "Ama2", "property": "piezoelectric response", "method": {"name": "r²SCAN, from the Berry phases and stresses of strained cells, the Born charges and the vibrations at Γ, at 0 K", "program": "dft", "known_error": "In our tests of r²SCAN on three crystals like wurtzite, d₃₃ was 2 to 20% from the measured one, and a soft crystal's coefficients, or those whose electrons' and atoms' parts largely cancel, can be much further off."}, "notes": ["The coefficients are the independent ones of one domain, in Voigt's notation, with x along a and y in the plane of a and b. e is for a held strain, and d for a free crystal.", "The remaining notes are on the crystal's structure and ground state.", "The gap in r²SCAN is typically 20 to 30% too narrow, by our tests."], "caution": "Some of these results are doubtful; see the notes after them.", "values": {"largest_longitudinal_e_C_per_m2": null, "largest_longitudinal_d_pC_per_N": null, "largest_shear_d_pC_per_N": null, "size_of_hydrostatic_d_pC_per_N": null, "largest_longitudinal_g_mV_m_per_N": null, "largest_thickness_coupling_k2_percent": null, "largest_shear_thickness_coupling_k2_percent": null, "largest_clamped_film_e31f_C_per_m2": null, "largest_harvesting_figure_GPa": null, "e_C_per_m2": null, "d_pC_per_N": null}, "structure": {"cell": {"a": 8.887, "b": 9.323, "c": 5.334}, "sites": [["Ba", "4b", 0.25, 0.0035, 0], ["Ga", "8c", 0.053, 0.3276, 0.0229], ["O", "4a", 0, 0, 0.6642], ["O", "4b", 0.25, 0.3007, 0.1188], ["O", "8c", 0.0398, 0.3248, 0.6795]], "relaxed_in": "r²SCAN", "starting_structure": "a calculated one from the Open Quantum Materials Database"}, "ground_state": {"method": "r²SCAN", "program": "dft", "energy_above_hull_meV_per_atom": 11, "magnetic_order": "none"}, "notes_on_the_results": {"notes": ["The numbers that follow are only as calculated, and are too unsure to count as results. A small error in the forces would change the coefficients e by more than a quarter, mostly through the vibration at 32 cm⁻¹. That vibration's kinetic energy is 52% O and 39% Ga.", "Piezoelectric stress coefficients, with x along a and y in the plane of a and b: e₁₅ = −0.76, e₂₄ = 0.20, e₃₁ = 0.45, e₃₂ = 0.27 and e₃₃ = −0.57 C/m². Strain coefficients, for a free crystal, as calculated but too unsure to count: d₁₅ = −25.0, d₂₄ = 7.0, d₃₁ = 4.5, d₃₂ = 3.1 and d₃₃ = −7.9 pC/N.", "Elastic constants, with the atoms free and no field: C₁₁ = 129, C₁₂ = 65.2, C₁₃ = 41.8, C₂₂ = 164, C₂₃ = 66.5, C₃₃ = 122, C₄₄ = 28.5, C₅₅ = 30.3 and C₆₆ = 42.3 GPa.", "The longitudinal e is largest in size along (x, y, z) = (0.52, 0.00, 0.85), at −0.60 C/m². Of that, +0.15 comes from the electrons with the atoms held, and −0.75 from the atoms' shifts, to which the vibration at 488 cm⁻¹ (82% O and 18% Ga, by kinetic energy) gives −0.39.", "A plate's most nearly longitudinal thickness vibration has a coupling k² of up to 3.5%, with the plate's normal along c. Along it, the static permittivity with the cell held is 8.4, and the stiffness against stretching is 122 GPa. A shear thickness vibration's k² is too unsure to count as a result, since a small error in the forces would change it by more than a quarter.", "In a film that its substrate holds in the plane, the transverse coefficient e₃₁,f, which is the charge on its faces for a stretch in the plane, is up to 0.76 C/m² in size, with the film's normal along (x, y, z) = (0.73, 0.16, 0.67). With that normal, e₃₁,f is +0.76 C/m² for a stretch along (x, y, z) = (0.68, −0.31, −0.66), against +0.44 for one across that. Of the +0.76, +0.17 comes from the electrons with the atoms held, and +0.59 from the atoms' shifts, to which the vibration at 32 cm⁻¹ (52% O and 39% Ga, by kinetic energy) gives +0.79. The harvesting figure e₃₁,f²/ε is up to 5.5 GPa, with the normal along c, where e₃₁,f is 0.65 C/m² in size and the film's relative permittivity is 8.7.", "The strain coefficients d are too unsure to count one by one, since together they would change by more than a quarter with C₁₁, C₂₂, … C₆₆ each 1 GPa stiffer and the vibrations stiffer by their likely error. Most of that change comes from the vibrations, the lowest of which is at 32 cm⁻¹. So stiffened, the largest shear coefficient would be 13.8 pC/N. The largest longitudinal d is less sensitive, and is 10.1 pC/N in size, with the field along (x, y, z) = (0.68, 0.00, 0.74). A plate's largest voltage coefficient g is less sensitive, and is 96.9 mV m/N in size, with the field along c. The hydrostatic coefficient, which is the polarisation that an equal pressure on all sides gives, is less sensitive, and is 0.3 pC/N in size. For a field along the polar axis, in whichever sense gives the larger result, the least of the three principal strain coefficients is −4.5 pC/N.", "Those oversensitive figures came out as follows: the shear k² 8.8% and the largest shear coefficient 25.0 pC/N.", "The remaining notes are on the crystal's structure and ground state.", "The crystal lies 11 meV per atom above another structure of this formula, one built by analogy with a form of BaFe₂O₄, in space group Cmc2_1."]}, "run_times": {"this_property": ["r²SCAN DFPT Γ-point phonons, permittivity and Born charges with their ground state (14 atoms, 48 k-points, further k-points of its own for the field's response): 37 s on 16 vCPUs (AMD EPYC).", "r²SCAN single point with Berry-phase polarisation, 7 runs (14 atoms, 75 k-points): 24 to 33 s each on 4 vCPUs (AMD EPYC), summing to 3.5 min.", "Together these used 24 vCPU-minutes."]}}